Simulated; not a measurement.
{"formula": "Ba(IO3)2·H2O", "space_group": "C2/c", "property": "the bulk modulus, at the volume where the RPA's energy is least", "method": {"name": "the RPA on the bulk modulus, starting from the crystal as relaxed in r²SCAN", "program": "VASP 6.6.1; our DFT code", "in_general": "Exact exchange plus correlation in the random-phase approximation (RPA), on r²SCAN's orbitals (usually PBEsol's with Na), at five volumes, without vibrations. The ground state's method gives the curve's shape. Against measurements listed by Goldzak et al. (2022) and Levämäki et al. (2014), it missed on average by 2% for seven simple insulators, 4% for ten nonmagnetic transition metals and 7% for five soft metals. r²SCAN missed by 3, 8 and 6%. VASP gives the exchange and correlation energies, or our DFT code for a soft metal, and the other repeats them only in a separate check. Our own scripts choose the cells, combine and extrapolate the runs, and fit the curve.", "caveats": ["The error is judged from the energies' scatter and their changes with the settings, and from the error of the volume, on which a modulus depends steeply. It leaves out the RPA's own error."]}, "notes": ["VASP calculated the energy by the RPA, with exact exchange, on r²SCAN's orbitals, at 12.27, 13.57, 14.99, 16.57 and 18.31 Å³ per atom. The cell's shape changes as it does under a slight pressure in r²SCAN. At each volume, r²SCAN relaxed the atoms.", "The exact exchange has a correction for the frozen outer core of I, from separate runs with and without those shells in the valence.", "The error is judged from the energies' scatter and their changes with the settings, and from the error of the volume, on which a modulus depends steeply. It leaves out the RPA's own error. The calculations went as far as 16 k-points, with reduced cutoffs on the finest mesh."], "caution": "Some of these results are doubtful; see the notes after them.", "values": {"bulk_modulus_by_the_RPA_in_GPa": null}, "structure": {"cell": {"a": 13.22, "b": 8.024, "c": 9.031, "beta": 131.3}, "sites": [["Ba", "4e", 0, 0.14, 0.25], ["H", "8f", 0.033, 0.2647, 0.8625], ["I", "8f", 0.1861, 0.4641, 0.6961], ["O", "4e", 0, 0.8045, 0.25], ["O", "8f", 0.0871, 0.3444, 0.0926], ["O", "8f", 0.1467, 0.0493, 0.6335], ["O", "8f", 0.1847, 0.4076, 0.5007]], "relaxed_in": "r²SCAN", "starting_structure": "a measured one from the Crystallography Open Database"}, "notes_on_the_results": {"notes": ["Bulk modulus by the RPA: 33 ± 6 GPa, at zero pressure and without vibrations. That is at 14.89 Å³ per atom, where its energy is least.", "This result is too unsure to count as a result, since its error is over 15% of the modulus.", "From the same cells r²SCAN gives 33 GPa, at its own 14.99 Å³ per atom.", "Both methods' values here are for a cell whose shape is free, which is Reuss's bound. This crystal yields unevenly, so in r²SCAN Hill's mean, which a ground state's stiffness gives, is about 4% higher. That difference comes from the definition, and not from the method.", "At those volumes the RPA's energy lies 71, 13, 0, 15 and 49 meV per atom above the lowest of them, and r²SCAN's figures are 78, 17, 0, 14 and 48.", "r²SCAN's curve is scaled and tilted to fit the RPA's energies, which scatter about it by 0.7 meV per atom. The symmetry is kept, so nothing here tests whether the crystal is stable."]}, "run_times": {"this_calculation": ["Our DFT code, r²SCAN relaxation in a fixed cell, 9 runs (24 atoms, 108 k-points): from 19 s (3 steps) to 40 s (9 steps) on 16 vCPUs, summing to 4.7 min."]}}